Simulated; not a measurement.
{"conductor": "IrAl (CsCl type)", "space_group": "Pm-3m (221)", "shape": "a free-standing (100) film with both faces ending in Al", "atoms_in_the_bare_cut's_repeat": "Al11Ir10", "nominal_thickness_nm_at_r²SCAN's_lattice": 3.14, "series": ["The (100) films of IrAl (CsCl type) with both faces ending in Al", "Conductors' bare films of about 3 nm in thickness"], "about": "The ballistic conductance counts the channels that are open along the current, with the atoms at rest. It's the most that this perfect periodic structure could pass, with ideal contacts, and isn't a resistivity: a real line conducts far less once it's longer than a mean free path, and roughness can scatter its surface's states most.", "method": "Plane-wave PAW DFT in VASP, in r²SCAN, PBEsol and RPBE, at 450 eV, with the datasets Al and Ir, about 15 Å of vacuum and no dipole correction. The structure is r²SCAN's, and in PBEsol and RPBE it's scaled evenly to that method's own bulk volume, without being relaxed again. The self-consistent run, which gives the work function, has a Gaussian smearing of 0.06 eV, and k-points that span 60 Å or more. In its fixed potential we took the bands and their slopes at 363 k-points in r²SCAN, on a mesh that is 2 times as fine near the Fermi level. Our own script then continued each level linearly across its cell of that mesh, found the chemical potential at 300 K, and averaged the number of open channels over the electrons' energies. The bulk's values are calculated likewise, along the same direction. The nominal thickness is that of a layer that holds the conductor's atoms at the bulk's mean volume for an atom. The excess energy is at 0 K, over as much of the bulk crystal as its atoms make, with the rest as Al metal. That is a lower bound, as the conductor may form a richer compound before it can stand beside that element. 1 fΩ m² is 10⁻¹⁵ Ω m², and one quantum is 77.5 µS.", "structure_found_by": "It's a flat cut through the crystal. It keeps r²SCAN's bulk lattice along its plane, in the shortest repeat. PBEsol relaxed all its atoms, both as cut and from a shaken start with no symmetry. The shaken one ended no lower, to within 7 meV, so r²SCAN then relaxed the other. Longer repeats and other packings weren't searched, so it needn't be the lowest form, and a real film might reconstruct or break up. r²SCAN's relaxation has 0.1 eV of smearing, and k-points that span 40 Å or more. With those it also tried a start with parallel moments and one with mixed signs. The cell is 0.138 eV lower with moments, so it was relaxed again with them, and the other methods start from those. Each method's final run also started from larger moments, whose state is taken, with no further relaxation, if it's over 3 meV lower. Another magnetic order may be lower still.", "tests": "Our sums gave free electrons' exact conductance within 1% in one, two and three dimensions, but they can miscount at a node or a small gap, usually upwards, unless the mesh there is very fine. Several metals' bulk conductances are within about 1% of those that a second code, our DFT code, gave by another method, and CoSi's and CuAl2's within 3%. A finer mesh moved most tested bulks' by at most about 1%. In seven films, of Cu, Ru, Mo, NiAl, MoP, CoSi and NbAs, a cutoff of 600 eV, 5 Å more vacuum, denser k-points or a finer mesh for the bands moved r²SCAN's conductance by at most 1.1%, its excess energy by 0.4% and its work function by 0.03 eV (0.7%). ", "lab_check": "The conductance hasn't been checked against measurements. The work functions missed our check, on 24 clean faces of ten elements, in films of 1.5 nm or more, against Derry, Kern and Worth's recommended values (as arXiv:1902.07811 quotes them). On average r²SCAN's were 0.28 eV (5.9%) off, PBEsol's 0.20 eV (4.2%) and RPBE's 0.41 eV (8.7%), mostly too low, where our mark was 5%. Their changes between faces were 38 to 43% off, against a mark of 35%, though about 89% had the right sign.", "doubts": ["Some of these results are doubtful; see the notes after them."], "results": {"r²SCAN": {"ballistic_conductance_along": {"[010]": {"in_quanta_of_2e2_over_h_per_nm_of_width": 13.4, "per_area_of_the_cross_section_per_fOhm_m2": 0.331, "the_bulk's_per_fOhm_m2": 0.322, "over_the_bulk's": 1.03, "quanta_with_the_chemical_potential_shifted_by_eV": {"-0.2": 11.3, "-0.1": 12.0, "+0.1": 15.6, "+0.2": 18.8}, "percent_in_the_up_spin": 61, "conductivity_over_the_bulk's_if_all_states_had_one_lifetime": 0.94}, "[011]": {"in_quanta_of_2e2_over_h_per_nm_of_width": 12.8, "per_area_of_the_cross_section_per_fOhm_m2": 0.314, "the_bulk's_per_fOhm_m2": 0.306, "over_the_bulk's": 1.03, "quanta_with_the_chemical_potential_shifted_by_eV": {"-0.2": 10.9, "-0.1": 11.6, "+0.1": 14.5, "+0.2": 17.2}, "percent_in_the_up_spin": 61, "conductivity_over_the_bulk's_if_all_states_had_one_lifetime": 0.94}}, "density_of_states_at_the_chemical_potential_per_eV_and_atom_of_the_conductor": 0.194, "the_bulk's_density_of_states": 0.181, "work_function_eV": 4.22, "excess_energy_eV_per_atom": 0.087, "excess_energy_per_nominal_surface_J_m2": 1.64, "moments_in_the_atoms'_spheres_muB": {"least": 0.0, "most": 0.2, "sum": 0.86}}, "PBEsol": {"lengths_scaled_by": 0.9989, "ballistic_conductance_along": {"[010]": {"in_quanta_of_2e2_over_h_per_nm_of_width": 16.2, "per_area_of_the_cross_section_per_fOhm_m2": 0.401, "the_bulk's_per_fOhm_m2": 0.343, "over_the_bulk's": 1.17, "quanta_with_the_chemical_potential_shifted_by_eV": {"-0.2": 13.4, "-0.1": 14.6, "+0.1": 18.8, "+0.2": 22.5}, "percent_in_the_up_spin": 54, "conductivity_over_the_bulk's_if_all_states_had_one_lifetime": 0.961}, "[011]": {"in_quanta_of_2e2_over_h_per_nm_of_width": 15.1, "per_area_of_the_cross_section_per_fOhm_m2": 0.373, "the_bulk's_per_fOhm_m2": 0.321, "over_the_bulk's": 1.16, "quanta_with_the_chemical_potential_shifted_by_eV": {"-0.2": 12.6, "-0.1": 13.8, "+0.1": 17.2, "+0.2": 20.9}, "percent_in_the_up_spin": 55, "conductivity_over_the_bulk's_if_all_states_had_one_lifetime": 0.961}}, "density_of_states_at_the_chemical_potential_per_eV_and_atom_of_the_conductor": 0.308, "the_bulk's_density_of_states": 0.194, "work_function_eV": 4.35, "excess_energy_eV_per_atom": 0.094, "excess_energy_per_nominal_surface_J_m2": 1.77, "moments_in_the_atoms'_spheres_muB": {"least": 0.0, "most": 0.11, "sum": 0.46}}, "RPBE": {"lengths_scaled_by": 1.0122, "ballistic_conductance_along": {"[010]": {"in_quanta_of_2e2_over_h_per_nm_of_width": 16.0, "per_area_of_the_cross_section_per_fOhm_m2": 0.389, "the_bulk's_per_fOhm_m2": 0.345, "over_the_bulk's": 1.13, "quanta_with_the_chemical_potential_shifted_by_eV": {"-0.2": 12.7, "-0.1": 13.9, "+0.1": 18.7, "+0.2": 23.2}, "percent_in_the_up_spin": 56, "conductivity_over_the_bulk's_if_all_states_had_one_lifetime": 0.953}, "[011]": {"in_quanta_of_2e2_over_h_per_nm_of_width": 14.9, "per_area_of_the_cross_section_per_fOhm_m2": 0.362, "the_bulk's_per_fOhm_m2": 0.321, "over_the_bulk's": 1.13, "quanta_with_the_chemical_potential_shifted_by_eV": {"-0.2": 11.9, "-0.1": 13.1, "+0.1": 17.0, "+0.2": 21.6}, "percent_in_the_up_spin": 56, "conductivity_over_the_bulk's_if_all_states_had_one_lifetime": 0.953}}, "density_of_states_at_the_chemical_potential_per_eV_and_atom_of_the_conductor": 0.294, "the_bulk's_density_of_states": 0.21, "work_function_eV": 4.14, "excess_energy_eV_per_atom": 0.081, "excess_energy_per_nominal_surface_J_m2": 1.49, "moments_in_the_atoms'_spheres_muB": {"least": 0.0, "most": 0.16, "sum": 0.66}}, "PBEsol+SOC": {"no_result": "It's magnetic in PBEsol, and we added spin–orbit coupling only where there are no moments."}}, "agreement_on_the_conductance_per_area": {"[010]": {"range_across_methods_as_percent_of_their_mean": 19, "it_is": "within 3% of the bulk's in at least one method"}, "[011]": {"range_across_methods_as_percent_of_their_mean": 17, "it_is": "within 3% of the bulk's in at least one method"}}, "inside_the_film": {"about": "In r²SCAN. The shares of the conductance along [010] weigh each state by its projections on the atoms' spheres, which favour d orbitals.", "layers": 21, "spacings_of_the_top_layers_in_the_bulk_and_here_A": [[1.497, 1.482], [1.497, 1.543], [1.497, 1.524]], "percent_of_the_conductance_by_layer_from_the_top": [["Al", 3.0], ["Ir", 10.3], ["Al", 0.4], ["Ir", 8.4], ["Al", 0.4], ["Ir", 9.0], ["Al", 0.4], ["Ir", 8.7], ["Al", 0.4], ["Ir", 8.8], ["Al", 0.4], ["Ir", 8.8], ["Al", 0.4], ["Ir", 8.7], ["Al", 0.4], ["Ir", 9.0], ["Al", 0.4], ["Ir", 8.4], ["Al", 0.4], ["Ir", 10.3], ["Al", 3.0]], "surface_states": {"about": "States with over three quarters of their weight within 5 Å of the outermost atoms. We haven't tested which of them are topological.", "percent_of_the_conductance": 11, "percent_of_the_atoms_that_lie_there": 38}}, "structure_in_r²SCAN": {"repeat_A": [[2.994, 0.0, 0.0], [0.0, 2.994, 0.0]], "currents'_directions": {"[010]": [1.0, 0.0, 0.0], "[011]": [0.707, 0.707, 0.0]}, "atoms_A": [["Al", 1.497, 1.497, 7.402], ["Ir", 2.994, 2.994, 8.884], ["Al", 1.497, 1.497, 10.428], ["Ir", 2.994, 2.994, 11.952], ["Al", 1.497, 1.497, 13.444], ["Ir", 2.994, 2.994, 14.959], ["Al", 1.497, 1.497, 16.451], ["Ir", 2.994, 2.994, 17.957], ["Al", 1.497, 1.497, 19.452], ["Ir", 2.994, 2.994, 20.952], ["Al", 1.497, 1.497, 22.45], ["Ir", 2.994, 2.994, 23.948], ["Al", 1.497, 1.497, 25.448], ["Ir", 2.994, 2.994, 26.943], ["Al", 1.497, 1.497, 28.449], ["Ir", 2.994, 2.994, 29.941], ["Al", 1.497, 1.497, 31.456], ["Ir", 2.994, 2.994, 32.948], ["Al", 1.497, 1.497, 34.472], ["Ir", 2.994, 2.994, 36.016], ["Al", 1.497, 1.497, 37.498]], "their_moments_muB": [0.11, 0.2, 0.0, 0.08, 0.0, 0.02, 0.0, 0.01, 0.0, 0.0, 0.0, 0.0, 0.0, 0.01, 0.0, 0.02, 0.0, 0.08, 0.0, 0.2, 0.11]}, "notes_on_the_results": {"doubts": ["It has moments in r²SCAN, unlike the bulk in these runs. r²SCAN tends to overestimate a metal's moments, so they may be too large or spurious."]}, "run_times": ["r²SCAN relaxation of a bulk crystal, in VASP, 4 runs (1 to 2 atoms): 12 to 30 s each on 16 vCPUs (AMD EPYC, Intel Xeon).", "r²SCAN bands of a bulk crystal, in VASP (2 atoms): 259 s on 16 vCPUs (AMD EPYC).", "PBEsol relaxation of a bulk crystal, in VASP, 4 runs (1 to 2 atoms): 6 to 9 s each on 16 vCPUs (AMD EPYC, Intel Xeon).", "PBEsol bands of a bulk crystal, in VASP (2 atoms): 107 s on 16 vCPUs (AMD EPYC).", "RPBE relaxation of a bulk crystal, in VASP, 4 runs (1 to 2 atoms): 5 to 11 s each on 16 vCPUs (AMD EPYC, Intel Xeon).", "RPBE bands of a bulk crystal, in VASP (2 atoms): 81 s on 16 vCPUs (AMD EPYC).", "PBEsol bands with spin–orbit coupling of a bulk crystal, in VASP (2 atoms): 202 s on 16 vCPUs (Intel Xeon).", "PBEsol relaxation of a film, in VASP, 2 runs (21 atoms): 321 to 1,479 s each on 16 vCPUs (AMD EPYC).", "r²SCAN relaxation of a film, in VASP, 2 runs (21 atoms): 1,775 to 3,211 s each on 16 vCPUs (AMD EPYC, Intel Xeon).", "r²SCAN single point of a film, in VASP, 3 runs (21 atoms): 1,322 to 2,170 s each on 16 vCPUs (AMD EPYC, Intel Xeon).", "r²SCAN bands of a film, in VASP (21 atoms): 17,073 s on 16 vCPUs (AMD EPYC).", "r²SCAN single point of a bulk crystal, in VASP, 2 runs (1 to 2 atoms): 20 to 90 s each on 16 vCPUs (AMD EPYC).", "PBEsol bands of a film, in VASP (21 atoms): 1,702 s on 16 vCPUs (Intel Xeon).", "PBEsol single point of a film, in VASP (21 atoms): 1,797 s on 16 vCPUs (AMD EPYC).", "PBEsol single point of a bulk crystal, in VASP, 2 runs (1 to 2 atoms): 5 to 29 s each on 16 vCPUs (AMD EPYC).", "RPBE bands of a film, in VASP (21 atoms): 2,084 s on 16 vCPUs (AMD EPYC).", "RPBE single point of a film, in VASP (21 atoms): 950 s on 16 vCPUs (AMD EPYC).", "RPBE single point of a bulk crystal, in VASP, 2 runs (1 to 2 atoms): 32 to 37 s each on 16 vCPUs (AMD EPYC)."]}